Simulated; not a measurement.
{"formula": "CaRhB", "space_group": "P4/nmm", "property": "relaxed structure and formation energy", "method": {"name": "r²SCAN+rVV10", "program": "dft", "known_error": "On layered crystals in our tests, it missed measured formation enthalpies by 0.08 eV per atom and volumes by 1.9% on average. Its competing phases and elements may have used any of our builds. Put on one zero, their energies agreed within 0.13 meV per atom in nine of ten, but about one magnetic run in fifty ended in another state."}, "notes": ["The hull is built from a list of measured and predicted phases of these elements, in the same method. Most of those were relaxed by a learned potential and then loosely by DFT, which in a few left the potential's cell as it was.", "In our tests the cohesive energies of 22 transition metals missed by 0.4 eV per atom on average, and a compound carries its elements' errors in proportion.", "The formation energy is relative to fcc Ca, fcc Rh and α-rhombohedral B.", "Our list of phases has no other structure of this formula, so none was compared."], "caution": "Some of these results are doubtful; see the notes after them.", "structure": {"origin_choice": 2, "cell": {"a": 3.829, "c": 7.95}, "sites": [["Ca", "2c", 0.25, 0.25, 0.2977], ["Rh", "2a", 0.75, 0.25, 0], ["B", "2c", 0.25, 0.25, 0.8868]], "relaxed_in": "r²SCAN+rVV10", "before_relaxation": {"source": "a guess, made by putting other elements into a structure that a learned potential had relaxed, and scaling its cell", "space_group": "P4/nmm", "origin_choice": 2, "cell": {"a": 3.755, "c": 8.422}, "sites": [["Ca", "2c", 0.25, 0.25, 0.2926], ["Rh", "2a", 0.75, 0.25, 0], ["B", "2c", 0.25, 0.25, 0.8945]]}}, "values": {"formation_energy_eV_per_atom": -0.513, "energy_above_hull_meV_per_atom": 51, "cohesive_energy_eV_per_atom": 5.29, "band_gap_eV": 0.0, "states_at_fermi_level_per_eV_per_atom": 0.17, "unenhanced_sommerfeld_coefficient_mJ_per_K2_per_mol_of_atoms": 0.4, "density_g_per_cm3": 4.38, "volume_Å3_per_atom": 19.43, "magnetic_order": "none", "dimensions_of_bonding": 2, "is_polar": false, "nearest_neighbours_Å": {"Rh–B": 2.12, "Ca–Rh": 3.04}, "neighbours": {"Ca": "4 Rh at 3.04 Å, 5 B (4 at 3.08 and 1 at 3.27 Å) and 4 Ca at 3.83 Å", "Rh": "4 B at 2.12 Å, 4 Rh at 2.71 Å and 4 Ca at 3.04 Å", "B": "4 Rh at 2.12 Å and 4 Ca at 3.08 Å"}, "lowest_mixture_of_other_formulas": [{"formula": "CaRh2B2", "space_group": "Fddd", "share_of_atoms": 0.746, "formation_energy_eV_per_atom": -0.674, "structure_is_from": "the Materials Project"}, {"formula": "Ca5Rh", "space_group": "Pnma", "share_of_atoms": 0.21, "formation_energy_eV_per_atom": -0.195, "structure_is_from": "the Materials Project"}, {"formula": "CaB4", "space_group": "P4/mbm", "share_of_atoms": 0.044, "formation_energy_eV_per_atom": -0.472, "structure_is_from": "the Materials Project"}], "energy_above_that_mixture_meV_per_atom": 51}, "notes_on_the_results": {"notes": ["DFT reaches this structure both by itself and after a learned potential has taken the relaxation's first steps. No distortion of lower symmetry was looked for, except any that an order of spins or orbitals brings, so the crystal may be unstable against one.", "The states at the Fermi level are averaged over about 0.1 eV. Its bands overlap so little that this average may be what gives it most of them, so they and the Sommerfeld coefficient are only rough.", "The strongest bonds, judged by their lengths, form layers, and the shortest contact between those is Ca–Ca at 4.20 Å.", "No lower state came from starting with parallel spins.", "It has no gap, as the valence and conduction bands overlap, by at least 0.17 eV.", "Its bands, in r²SCAN+rVV10, touch or overlap only slightly, and that functional can close a real gap."]}, "run_times": {"relaxation_and_ground_state": ["The learned potential PET-MAD, first guess at the structure, which DFT may not use (6 atoms): 9 s on 4 vCPUs (AMD EPYC).", "r²SCAN+rVV10 single point, 5 runs (6 atoms): from 6 s (72 k-points, spin-polarised) to 9 s (294 k-points, spin-polarised, light settings) on 4 vCPUs (AMD EPYC), summing to 38 s.", "r²SCAN+rVV10 relaxation, 3 runs (6 atoms): from 9 s (128 k-points, 4 steps) to 16 s (384 k-points, 6 steps) on 4 vCPUs (AMD EPYC), summing to 34 s.", "r²SCAN+rVV10 relaxation (6 atoms, 810 k-points, 5 steps): 10 s on 16 vCPUs (AMD EPYC).", "r²SCAN+rVV10 single point with band energies, 3 runs (6 atoms, 384 k-points): from 7 s (bands at 27 k-points) to 12 s (bands at 175 k-points) on 4 vCPUs (AMD EPYC), summing to 26 s.", "r²SCAN+rVV10 single point with band energies (6 atoms, 384 k-points, bands at 570 k-points): 7 s on 16 vCPUs (AMD EPYC).", "Together these used 12 vCPU-minutes."]}}